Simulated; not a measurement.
{"formula": "BaSnNb2O8", "space_group": "C2/m", "property": "Mössbauer parameters", "of": {"nucleus": "119Sn"}, "method": {"name": "r²SCAN", "program": "dft", "known_error": "In our tests its isomer shifts missed 27 measured ones by 0.12 mm/s on average, and its splittings were typically a quarter off, and too large for tin(II)."}, "notes": ["The parameters are for atoms at rest. Velocities are for the γ ray of 23.87 keV. The splitting has the sign of eQVzz, for the excited level's tabulated quadrupole moment Q of −132 mb (Stone, IAEA, INDC(NDS)-0833, 2021).", "The isomer shift is against CaSnO₃ or SnO₂, from the density at the nucleus by a straight line that is fitted to the measured shifts of 27 sites. How well it ranks similar crystals hasn't been tested.", "Spin–orbit coupling is left out, which can move the gradients at and beside Sn. In our tests it moved some heavy elements' by next to nothing, and Bi's in Bi₂Se₃ by over half.", "The remaining notes are on the crystal's structure and ground state.", "In a wide-gap oxide of Ti, V, Nb, Ta, Mo or W, the gap in r²SCAN is typically 0 to 15% below the measured edge of absorption, by our tests."], "structure": {"cell": {"a": 8.953, "b": 5.999, "c": 7.74, "beta": 92.52}, "sites": [["Ba", "2a", 0, 0, 0], ["Sn", "2c", 0, 0, 0.5], ["Nb", "4i", 0.3717, 0, 0.7093], ["O", "4i", 0.2243, 0, 0.5373], ["O", "4i", 0.2998, 0, 0.9209], ["O", "8j", -0.0141, 0.2365, 0.6925]], "relaxed_in": "r²SCAN", "starting_structure": "a calculated one from the Open Quantum Materials Database"}, "values": {"sites": {"Sn": {"isomer_shift_mm_per_s": -0.04, "quadrupole_splitting_mm_per_s": 0.39, "Vzz_1e21_V_per_m2": -4.67, "asymmetry": 0.24, "Vzz_axis": "towards a neighbouring O"}}}, "ground_state": {"method": "r²SCAN", "program": "dft", "energy_above_hull_meV_per_atom": 124, "magnetic_order": "none"}, "notes_on_the_results": {"notes": ["By Löwdin's projections, Sn's valence shell holds 0.78 s and 1.45 p electrons, of which the p orbital along the axis of Vzz holds 0.49 electrons, and the two across it 0.48 each on average. These counts move charge from anions to cations, so they compare only between sites with like neighbours, and to about 0.03 electron. In our tests an imbalance of under 0.2 electron followed the gradient poorly. In a few test crystals an s electron was worth about +3.6 mm/s of shift, and a p electron −0.4."]}, "run_times": {"this_property": ["r²SCAN single point with electric field gradients (12 atoms, 192 k-points): 19 s on 4 vCPUs (AMD EPYC).", "r²SCAN single point (12 atoms, 192 k-points): 25 s on 4 vCPUs (AMD EPYC).", "Together these used 2.9 vCPU-minutes."]}}